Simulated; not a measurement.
{"formula": "YCoBC", "space_group": "P4/nmm", "property": "orbital make-up of the electronic states", "method": {"name": "r²SCAN, with Löwdin's projections of the states", "program": "our DFT code", "known_error": "In our tests on 61 crystals, our DFT code and VASP agreed within 0.05 eV on a centre and 1 point on a share nine times in ten, but another choice of orbitals often changes a share by 10 to 60% of itself, and typically moves a centre by 0.1 eV, or by 0.3 for an early metal's d and 0.7 for a metal's p."}, "notes": ["Our DFT code projects the states on free atoms' orbitals, made orthogonal by Löwdin's method, and our own script averages over energy, so counts and shares are approximate.", "A shell's centre is the mean energy of the middle 80% of its filled states, over all its element's atoms, and its marks are the means around their 10% and 90% points. Its count includes its share of the bonds, so a formally empty shell has one too.", "Energies are from the Fermi level, and states are counted down to −12 eV, or −17 for Y 4d, B 2p and C 2p. A shell may have gaps between its marks, so its centre is a mean and needn't be a level. Weight in a distant band can pull a mark far out, and the centre too.", "Densities of states are of both spins, and are converged to about 5%, except beside narrow peaks and in dips. Those at the Fermi level are averaged over about 0.1 eV, so beside a steep edge they take in its tail.", "The rest of the states lies in shells that aren't named, such as most elements' outer s, or in no orbital, as between the atoms. Most metals' empty p shells aren't projected on, so their neighbours' counts and shares take in part of that weight.", "The d shell of Y is wide enough to take in part of the neighbours' states, so its weight in the filled states and at the Fermi level can be too high.", "The remaining notes are on the crystal's structure and ground state.", "r²SCAN puts the magnetic metals Cr, Fe and Co too low in energy beside many of their compounds, so one that has been made can seem unstable, most of all where that element is among its competing phases.", "r²SCAN can give a metal moments that are too large, or that the real one lacks, and can choose the wrong order."], "structure": {"origin_choice": 2, "cell": {"a": 3.532, "c": 7.772}, "sites": [["Y", "2c", 0.25, 0.25, 0.337], ["Co", "2a", 0.75, 0.25, 0], ["B", "2c", 0.25, 0.25, 0.8443], ["C", "2c", 0.25, 0.25, 0.6525]], "relaxed_in": "r²SCAN", "starting_structure": "a calculated one from the Alexandria database"}, "values": {"filled_shells": {"Y 4d": {"electrons_per_atom": 1.9, "centre_eV": null, "lower_mark_eV": null, "upper_mark_eV": -0.7}, "Co 3d": {"electrons_per_atom": 7.8, "centre_eV": -2.17, "lower_mark_eV": -4.3, "upper_mark_eV": -0.6}, "B 2p": {"electrons_per_atom": 2.6, "centre_eV": null, "lower_mark_eV": null, "upper_mark_eV": -1.8}, "C 2p": {"electrons_per_atom": 3.3, "centre_eV": -2.63, "lower_mark_eV": -5.6, "upper_mark_eV": -0.7}}, "states_at_the_fermi_level_per_eV_per_atom": 0.52, "mean_states_per_eV_per_atom_in_ranges_from_the_fermi_level": {"−1.5 to 0 eV": 0.7, "−0.3 to 0 eV": 0.5, "0 to 0.3 eV": 0.46, "0 to 1.5 eV": 0.37}, "shares_at_the_fermi_level_percent": {"Co 3d": 70, "C 2p": 10, "Y 4d": 9, "B 2p": 7, "the rest": 4}, "states_at_the_fermi_level_per_eV_per_atom_of_its_element": {"Y 4d": 0.19, "Co 3d": 1.47, "B 2p": 0.14, "C 2p": 0.21}}, "ground_state": {"method": "r²SCAN", "program": "our DFT code", "energy_above_hull_meV_per_atom": 61, "magnetic_order": "antiferromagnetic"}, "notes_on_the_results": {"notes": ["Part of Y 4d lies far down, among the s bands, which pull its lower mark down to −9.7 eV, and can pull its centre too, which comes out at −3.14 eV, so neither is given as a value.", "Part of B 2p lies far down, among the s bands, which pull its lower mark down to −8.7 eV, and can pull its centre too, which comes out at −4.24 eV, so neither is given as a value.", "Within 1.5 eV of the Fermi level the density of states, per eV and atom and averaged over about 0.1 eV, is highest (1.19) at the lower end of that range. Within 1.5 eV of the Fermi level it is lowest (0.28) at +1.15 eV."]}, "run_times": {"this_property": ["Our DFT code, r²SCAN single point with density of states (16 atoms, 300 k-points, 1,805-point k-mesh for the density of states, spin-polarised): 31 s on 16 vCPUs (AMD EPYC)."]}}